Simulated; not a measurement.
{"formula": "Cs3Ca4F12", "space_group": "Im-3m", "property": "orbital make-up of the electronic states", "method": {"name": "r²SCAN, with Löwdin's projections of the states", "program": "our DFT code", "known_error": "In our tests on 61 crystals, our DFT code and VASP agreed within 0.05 eV on a centre and 1 point on a share nine times in ten, but another choice of orbitals often changes a share by 10 to 60% of itself, and typically moves a centre by 0.1 eV, or by 0.3 for an early metal's d and 0.7 for a metal's p."}, "notes": ["Our DFT code projects the states on free atoms' orbitals, made orthogonal by Löwdin's method, and our own script averages over energy, so counts and shares are approximate.", "A shell's centre is the mean energy of the middle 80% of its filled states, over all its element's atoms, and its marks are the means around their 10% and 90% points. Its count includes its share of the bonds, so a formally empty shell has one too.", "What a shell has below the lowest energy that is counted, as in the 2s bands of N, O and F, is left out, so its count can be short.", "Energies are from the Fermi level, and states are counted down to −12 eV, or −17 for Cs 5p. A shell may have gaps between its marks, so its centre is a mean and needn't be a level. Weight in a distant band can pull a mark far out, and the centre too.", "Densities of states are of both spins, and are converged to about 5%, except beside narrow peaks and in dips. Those at the Fermi level are averaged over about 0.1 eV, so beside a steep edge they take in its tail.", "The empty d shell of Cs isn't projected on, though those of Ca, Sr and Ba are. So the other atoms' figures take in part of that weight, and can read up to about a fifth higher than they would beside one of those three.", "The rest of the states lies in shells that aren't named, such as most elements' outer s, or in no orbital, as between the atoms. Most metals' empty p shells aren't projected on, so their neighbours' counts and shares take in part of that weight.", "The empty d shell of Ca is projected on for the shares, and not for the counts.", "The d shell of Ca is wide enough to take in part of the neighbours' states, so its weight at the Fermi level can be too high.", "These states are calculated without spin–orbit coupling, which would split Cs 5p.", "The remaining notes are on the crystal's structure and ground state.", "r²SCAN can give a metal moments that are too large, or that the real one lacks, and can choose the wrong order."], "caution": "The crystal's structure or ground state is in some doubt; see the notes after the results.", "structure": {"cell": {"a": 9.037}, "sites": [["Cs", "6b", 0, 0.5, 0.5], ["Ca", "8c", 0.25, 0.25, 0.25], ["F", "24h", 0, 0.258, 0.258]], "relaxed_in": "r²SCAN", "starting_structure": "a calculated one from the Alexandria database"}, "values": {"filled_shells": {"Cs 5p": {"electrons_per_atom": 5.9, "centre_eV": -4.12, "lower_mark_eV": -4.3, "upper_mark_eV": -2.8}, "F 2p": {"electrons_per_atom": 5.8, "centre_eV": -0.68, "lower_mark_eV": -1.3, "upper_mark_eV": -0.2}}, "states_at_the_fermi_level_per_eV_per_atom": 0.87, "mean_states_per_eV_per_atom_in_ranges_from_the_fermi_level": {"−1.5 to 0 eV": 2.4, "−0.3 to 0 eV": 2.46, "0 to 0.3 eV": 0.18, "0 to 1.5 eV": 0.036}, "shares_at_the_fermi_level_percent": {"F 2p": 97, "the rest": 3}, "states_at_the_fermi_level_per_eV_per_atom_of_its_element": {"Ca 3d": 0.012, "F 2p": 1.34}}, "ground_state": {"method": "r²SCAN", "program": "our DFT code", "energy_above_hull_meV_per_atom": 80, "magnetic_order": "ferromagnetic", "kind_of_order_is_decided_in_this_method": false}, "notes_on_the_results": {"notes": ["Within 1.5 eV of the Fermi level the density of states, per eV and atom and averaged over about 0.1 eV, is highest (3.57) at −0.45 eV. It stays above half of that from −1.18 to −0.08 eV. Within 1.5 eV of the Fermi level it is lowest (0.000) at the upper end of that range.", "The remaining notes are on the crystal's structure and ground state.", "The magnetic order is undecided, since a rougher run with opposed spins, which are slight within the atomic spheres, ended near or below parallel spins and wasn't followed up.", "The crystal's carriers and moments are those of holes in its anions' p bands. A functional without exact exchange spreads such holes too far, and so can a hybrid on the same symmetric structure. A real crystal would probably trap them, on single anions or in bonds between two, and not be a magnetic metal."]}, "run_times": {"this_property": ["Our DFT code, r²SCAN single point with density of states, 2 runs (19 atoms, 6×6×6 k-mesh, 11×11×11 k-mesh for the density of states, spin-polarised): 23 to 51 s each on 16 vCPUs.", "Of these, the runs added for the analysis of the shells (methods run: r²SCAN) used 6.1 vCPU-minutes.", "Of these, the runs added for the analysis of the Fermi level (methods run: r²SCAN) used 14 vCPU-minutes.", "A calculation may also rest on runs that weren't added for it."]}}